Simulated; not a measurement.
{"material": "I4/mmm In(110) on Pm-3m LaAlO₃(100)", "family": "metals on semiconductors and insulators", "design": {"substrate": "LaAlO3 Pm-3m", "film": "In", "fit": 1}, "method": "One abrupt interface between two stoichiometric slabs in vacuum, at 0 K, with the film strained to the substrate. Indices are on the axes of each space group's standard setting. Each crystal was relaxed beforehand in r²SCAN+rVV10 in VASP. The learned potential PET-MAD ranked its faces and endings, and with D3 chose the arrangement, and but for magnetic metals and some other magnets set the film's thinning and inner displacements and each slab's far face, which DFT holds as they are. r²SCAN+rVV10 in our DFT code (PAW, 480 eV, dipole correction) relaxed up to 6 Å on each side of the interface, and the same atoms of each slab alone, for up to three pairs of endings. The values are those of the pair with the highest work of separation less the cost of its two cuts, which is the potential's less what the bare slabs gain in DFT. Band edges are those of the unstrained bulk crystals in HSE06, plus any spin–orbit shift from r²SCAN in VASP, lined up by the atoms' potentials in each slab's middle, and followed to the interface along any field there.", "check_against_measurements": {"summary": "The barriers were compared with published measurements on 249 pairs, whatever face was measured and with a pair's two barriers related by its measured gap, and were 0.45 eV off for electrons and 0.53 for holes (root mean square), with the largest misses on wide gaps. Their differences between two substrates under one metal beat predicting none, though for electrons only narrowly without the gaps of over 5 eV, but those between two metals on one substrate didn't: they were 0.44 eV off against 0.38, though 70% of those measured at 0.2 eV or more had the right sign. The works were compared with those of 62 pairs, mostly from liquid drops on ceramics or glass and then raised by 28% (the median by which the solid metals' calculated surface energies exceed their liquids' measured surface tensions), and were 0.76 J/m² too high on average, most of all on nitrides, SiC and diamond, and their differences were worse than predicting none (1.04 against 0.54 J/m²). The dipole is unchecked. Where two metals' barriers were calculated to differ by 0.65 eV or more, the measured difference was typically a third of that, so a ranking of metals is the calculation's, and may not hold in real contacts. The 25 electron barriers that were calculated at 0.6 eV or less, with 1.5 eV or more for holes, were 0.5 eV too low on average. About a fifth of the library was added after this comparison: most of its magnets, ordered alloys and semimetals, every crystal of over 24 atoms, and those with Pr, Nd or a noble gas. Eleven electron barriers with those metals, seven of them Cr's, were then 0.77 eV off, or 0.43 without Cr on BN, which was 2.2 eV too low. Three more were stopped unfinished.", "properties": {"electron barrier": {"bar": "missed, with an error in a change of substrate of 0.63 eV, against a bar of 0.40 and 1.31 for predicting no change", "least_change_taken_as_resolved": "0.65 eV"}, "hole barrier": {"bar": "missed, with an error in a change of substrate of 0.80 eV, against a bar of 0.40 and 1.71 for predicting no change", "least_change_taken_as_resolved": "0.8 eV"}}, "failed": {"a barrier's change between two metals on one substrate": "an error of 0.44 eV, against a bar of 0.40 and 0.38 for predicting no change", "work of separation": "an error in a change of 1.04 J/m², against a bar of 0.45 and 0.54 for predicting no change"}}, "warnings": ["Nothing tests how far the two crystals would react in time, or whether this interface could be grown. Other faces, endings or oxygen contents can give very different values."], "caution": "Some of these results are doubtful; see the notes after them.", "substrate": {"formula": "LaAlO3", "space_group": "Pm-3m", "face": "(100)", "cells_in_the_ending": 4, "outer_planes_before_relaxing": "O, La₄O₄ at 1.9 Å", "on_the_relaxed_bare_face": "each element's outermost atom lies at a depth of 0.0 Å for O, 1.3 Å for La and 3.3 Å for Al", "hse06_gap_eV": 4.87, "r2scan_rvv10_gap_without_spin_orbit_coupling_eV": 4.0, "spin_orbit_coupling_included": true, "bare_ionisation_energy_eV": 6.21, "bare_electron_affinity_eV": 1.34}, "film": {"formula": "In", "space_group": "I4/mmm", "face": "(110)", "cells_in_the_ending": 1, "outer_planes_before_relaxing": "In, In at 2.3 Å", "note": "The lattice lengths are the unstrained crystal's, and the bare levels the strained film's.", "bare_work_function_eV": 4.08}, "fit": "5 cells of In(110) on 4 of LaAlO₃(100), with [1-13] along [010], in 57.0 Å² and 125 atoms; the film is strained by +2.1% and +1.1% in the plane and −2.8% along its normal", "values": {"electron_barrier_eV": 1.43, "hole_barrier_eV": 3.44, "work_of_separation_J_per_m2": 0.92, "shortest_distance_across_A": 2.2, "interface_dipole_eV": 1.31}, "standard_errors": {}, "definitions": {"electron_barrier_eV": "The substrate's conduction edge less the Fermi level.", "hole_barrier_eV": "The Fermi level less the substrate's valence edge.", "work_of_separation_J_per_m2": "The energy to part the interface into two relaxed slabs, with the film still strained.", "shortest_distance_across_A": "The shortest distance between an atom of the substrate and one of the film.", "interface_dipole_eV": "How far joining raises the film's levels against the substrate's, from where a common vacuum level puts them."}, "search": ["the learned potential PET-MAD, with D3's dispersion, relaxed 30 placings of 3 pairs of endings, and has a work of separation of 1.00 J/m² for this one", "LaAlO₃(100) is made neutral by a partly filled outer plane, and ends, before relaxing and in 4 cells of its face, in O, La₄O₄ at 1.9 Å"], "other_endings": ["in the same DFT with LaAlO₃ ending in La₂O₂, Al₄O₈ at 1.9 Å, which ranks 0.19 J/m² behind: electron barrier 1.81 eV, hole barrier 3.05 eV, dipole +2.17 eV and work of separation 0.92 J/m², with a bare ionisation energy of 4.96 eV for LaAlO₃ and In–O nearest across (its joined cell's furthest atom, of In, moved 2.60 Å; less sure, for a rearranged joined cell and a slab that may have changed form)", "in the same DFT with LaAlO₃ ending in Al₄O₇, La₄O₄ at 1.9 Å, which ranks 0.39 J/m² behind: electron barrier 1.50 eV, hole barrier 3.37 eV, dipole +0.39 eV and work of separation 0.54 J/m², with a bare ionisation energy of 7.07 eV for LaAlO₃ and In–O nearest across (its joined cell's furthest atom, of In, moved 1.11 Å)"], "bonding": "shortest distance across 2.20 Å (In–O, the film's atom first); contacts within 1.17 times their covalent radii and 0.7 Å of both atoms' shortest: In–O 3.5 per nm² at 2.20–2.23 Å, In–La 7.0 per nm² at 3.50–3.76 Å", "structure": {"cell_A": [[7.55, 0.0, 0.0], [0.0, 7.55, 0.0], [0.0, 0.0, 43.2]], "symbols": "Al O O Al O O Al O O Al O La O La O La O La O Al O O Al O O Al O O Al O O La O La O La O La O Al O O Al O O Al O O Al O O La O La O La O La O Al O O Al O O Al O O Al O O La O La O La O La O Al O O Al O O Al O O Al O O La O La O La O La O O In In In In In In In In In In In In In In In In In In In In In In In In In", "substrate_atoms": 100, "positions_from_the_learned_potential_A": [[5.66, 5.63, 7.03], [0.11, 5.53, 6.98], [5.66, 7.55, 6.99], [5.66, 1.92, 7.03], [0.11, 2.02, 6.98], [5.66, 3.77, 7.08], [1.89, 5.84, 7.14], [3.66, 5.53, 6.98], [1.89, 7.55, 7.27], [1.89, 1.71, 7.14], [3.66, 2.02, 6.98], [7.48, 0.0, 8.86], [5.66, 5.71, 8.88], [7.48, 3.78, 8.86], [5.66, 1.83, 8.88], [3.85, 0.0, 8.86], [1.89, 5.41, 8.88], [3.84, 3.78, 8.86], [1.89, 2.13, 8.88], [5.66, 5.67, 10.78], [7.54, 5.67, 10.76], [5.67, 7.55, 10.79], [5.66, 1.88, 10.79], [7.54, 1.87, 10.76], [5.66, 3.77, 10.73], [1.89, 5.63, 10.77], [3.78, 5.68, 10.76], [1.89, 7.55, 10.65], [1.89, 1.91, 10.77], [3.78, 1.87, 10.76], [1.89, 3.77, 10.9], [0.0, 0.0, 12.65], [5.66, 5.66, 12.65], [0.0, 3.77, 12.65], [5.66, 1.89, 12.65], [3.77, 0.0, 12.65], [1.89, 5.66, 12.65], [3.77, 3.77, 12.65], [1.89, 1.89, 12.65], [5.66, 5.66, 14.53], [0.0, 5.66, 14.53], [5.66, 0.0, 14.53], [5.66, 1.89, 14.53], [0.0, 1.89, 14.53], [5.66, 3.77, 14.53], [1.89, 5.66, 14.53], [3.77, 5.66, 14.53], [1.89, 0.0, 14.53], [1.89, 1.89, 14.53], [3.77, 1.89, 14.53], [1.89, 3.77, 14.53], [0.0, 0.0, 16.42], [5.66, 5.66, 16.42], [0.0, 3.77, 16.42], [5.66, 1.89, 16.42], [3.77, 0.0, 16.42], [1.89, 5.66, 16.42], [3.77, 3.77, 16.42], [1.89, 1.89, 16.42], [5.66, 5.66, 18.31], [0.0, 5.66, 18.31], [5.66, 0.0, 18.31], [5.66, 1.89, 18.31], [0.0, 1.89, 18.31], [5.66, 3.77, 18.31], [1.89, 5.66, 18.31], [3.77, 5.66, 18.31], [1.89, 0.0, 18.31], [1.89, 1.89, 18.31], [3.77, 1.89, 18.31], [1.89, 3.77, 18.31], [7.54, 0.0, 20.15], [5.67, 5.7, 20.2], [7.55, 3.78, 20.17], [5.67, 1.85, 20.2], [3.79, 0.01, 20.16], [1.89, 5.57, 20.21], [3.77, 3.78, 20.17], [1.89, 1.98, 20.21], [5.66, 5.64, 22.09], [0.01, 5.62, 22.12], [5.69, 0.0, 22.13], [5.66, 1.91, 22.09], [0.01, 1.92, 22.11], [5.64, 3.77, 21.99], [1.89, 5.67, 22.09], [3.77, 5.68, 22.1], [1.86, 0.0, 21.91], [1.89, 1.88, 22.09], [3.77, 1.87, 22.1], [1.92, 3.77, 22.3], [0.02, 7.55, 23.83], [5.66, 5.57, 23.98], [7.53, 3.75, 23.97], [5.65, 1.98, 23.99], [3.79, 0.01, 23.85], [1.9, 5.98, 24.0], [3.81, 3.8, 23.98], [1.89, 1.57, 24.0], [1.89, 3.78, 25.51], [5.63, 3.77, 36.22], [4.88, 1.5, 33.93], [5.63, 3.78, 31.66], [4.89, 1.64, 29.44], [5.67, 3.85, 27.26], [7.14, 0.75, 36.22], [6.39, 6.03, 33.93], [7.14, 0.76, 31.66], [6.38, 5.95, 29.48], [7.07, 0.41, 27.24], [2.61, 2.26, 36.22], [1.86, 7.54, 33.93], [2.61, 2.27, 31.66], [1.84, 7.54, 29.49], [2.13, 1.89, 26.54], [4.12, 6.79, 36.22], [3.37, 4.52, 33.93], [4.12, 6.8, 31.66], [3.25, 4.49, 29.19], [4.13, 7.11, 27.31], [1.1, 5.28, 36.22], [0.35, 3.01, 33.93], [1.1, 5.29, 31.66], [0.45, 3.01, 29.19], [1.59, 5.67, 26.5]], "relaxed_positions_A": [[5.66, 5.63, 7.03], [0.11, 5.53, 6.98], [5.66, 7.55, 6.99], [5.66, 1.92, 7.03], [0.11, 2.02, 6.98], [5.66, 3.77, 7.08], [1.89, 5.84, 7.14], [3.66, 5.53, 6.98], [1.89, 7.55, 7.27], [1.89, 1.71, 7.14], [3.66, 2.02, 6.98], [7.48, 0.0, 8.86], [5.66, 5.71, 8.88], [7.48, 3.78, 8.86], [5.66, 1.83, 8.88], [3.85, 0.0, 8.86], [1.89, 5.41, 8.88], [3.84, 3.78, 8.86], [1.89, 2.13, 8.88], [5.66, 5.67, 10.78], [7.54, 5.67, 10.76], [5.67, 7.55, 10.79], [5.66, 1.88, 10.79], [7.54, 1.87, 10.76], [5.66, 3.77, 10.73], [1.89, 5.63, 10.77], [3.78, 5.68, 10.76], [1.89, 7.55, 10.65], [1.89, 1.91, 10.77], [3.78, 1.87, 10.76], [1.89, 3.77, 10.9], [0.0, 0.0, 12.65], [5.66, 5.66, 12.65], [0.0, 3.77, 12.65], [5.66, 1.89, 12.65], [3.77, 0.0, 12.65], [1.89, 5.66, 12.65], [3.77, 3.77, 12.65], [1.89, 1.89, 12.65], [5.66, 5.66, 14.53], [0.0, 5.66, 14.53], [5.66, 0.0, 14.53], [5.66, 1.89, 14.53], [0.0, 1.89, 14.53], [5.66, 3.77, 14.53], [1.89, 5.66, 14.53], [3.77, 5.66, 14.53], [1.89, 0.0, 14.53], [1.89, 1.89, 14.53], [3.77, 1.89, 14.53], [1.89, 3.77, 14.53], [0.0, 0.0, 16.42], [5.66, 5.66, 16.42], [0.0, 3.77, 16.42], [5.66, 1.89, 16.42], [3.77, 0.0, 16.42], [1.89, 5.66, 16.42], [3.77, 3.77, 16.42], [1.89, 1.89, 16.42], [5.66, 5.66, 18.31], [0.0, 5.66, 18.31], [5.66, 0.0, 18.31], [5.66, 1.89, 18.31], [0.0, 1.89, 18.31], [5.66, 3.77, 18.31], [1.89, 5.66, 18.31], [3.77, 5.66, 18.31], [1.89, 0.0, 18.31], [1.89, 1.89, 18.31], [3.77, 1.89, 18.31], [1.89, 3.77, 18.31], [7.53, 0.0, 20.19], [5.67, 5.72, 20.21], [7.55, 3.77, 20.2], [5.67, 1.83, 20.21], [3.79, -0.0, 20.19], [1.89, 5.55, 20.21], [3.77, 3.77, 20.2], [1.89, 2.0, 20.21], [5.67, 5.63, 22.12], [0.01, 5.62, 22.12], [5.7, -0.0, 22.16], [5.66, 1.92, 22.13], [0.01, 1.92, 22.12], [5.63, 3.77, 21.98], [1.89, 5.68, 22.11], [3.77, 5.69, 22.1], [1.85, -0.0, 21.87], [1.89, 1.87, 22.11], [3.77, 1.85, 22.1], [1.93, 3.77, 22.31], [0.03, 7.52, 23.9], [5.65, 5.54, 24.01], [7.57, 3.72, 24.02], [5.66, 2.01, 24.02], [3.76, 0.02, 23.9], [1.9, 5.99, 23.98], [3.78, 3.83, 24.04], [1.88, 1.55, 23.98], [1.91, 3.77, 25.56], [5.6, 3.83, 36.51], [4.84, 1.56, 34.21], [5.6, 3.83, 31.94], [4.95, 1.64, 29.63], [5.77, 3.94, 27.23], [7.11, 0.81, 36.51], [6.35, 6.09, 34.21], [7.11, 0.81, 31.94], [6.29, 6.07, 29.71], [7.09, 0.66, 27.33], [2.58, 2.32, 36.51], [1.82, 7.6, 34.21], [2.58, 2.32, 31.94], [1.85, 7.57, 29.69], [2.34, 2.12, 26.95], [4.09, 6.85, 36.51], [3.33, 4.58, 34.21], [4.09, 6.85, 31.94], [3.35, 4.48, 29.3], [4.13, 6.97, 27.32], [1.07, 5.34, 36.51], [0.31, 3.07, 34.21], [1.07, 5.34, 31.94], [0.4, 3.16, 29.39], [1.32, 5.42, 26.93]], "largest_force_eV_per_A": 0.05}, "notes_on_the_results": {"known_limit": "Against measurements of liquid metals on crystals with a gap, this method's works of separation did worse than predicting no change. They are those of ideal, clean faces, and can be many times the measured ones, above all on diamond, SiC and nitrides. ", "warnings": ["LaAlO₃'s bare levels, and so the dipole, are those of its partly filled plane, and may be far from a real surface's. So may the line-up, where the crystals hardly bond.", "The calculated cell of In differs in shape from its measured one by over 5%, so the fit and the strains may not be the real crystal's."]}, "run_times": ["structure search with the learned potential PET-MAD and D3 (125 atoms): 446 s on 16 vCPUs (AMD EPYC).", "r²SCAN+rVV10 potentials and edges of a bulk crystal in our DFT code (5 atoms): 4 s on 16 vCPUs (AMD EPYC).", "HSE06 band edges of a bulk crystal in our DFT code (5 atoms): 5 s on 16 vCPUs (AMD EPYC).", "r²SCAN+rVV10 relaxation of a slab in our DFT code, 7 runs (25 to 125 atoms): 38 to 384 s each on 16 vCPUs (AMD EPYC, Intel Xeon).", "r²SCAN+rVV10 single point of a slab in our DFT code, 7 runs (25 to 125 atoms): 13 to 290 s each on 16 vCPUs (AMD EPYC, Intel Xeon)."]}